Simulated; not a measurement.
{"formula": "Mg3TaRh4", "space_group": "Pmmm", "property": "Bader charges", "method": {"name": "r²SCAN, with Bader's analysis of the density", "program": "our DFT code", "known_error": "In our tests on over 100 crystals, our DFT code's and VASP's mean charges of an element differed by 0.01 e in the median, and by about 0.3 e at most, in perchlorates, where our DFT code's match a calculation with all the electrons."}, "notes": ["Sites are numbered by element in the order of the structure's list, and are given only where an element's atoms differ by 0.05 e or more.", "A Bader charge is not an oxidation state: in a salt it's usually smaller, and in an alloy it also counts how the atoms share the space.", "Our own script averages the atoms' charges, and gives any maximum of the density on a bond between two like atoms of a non-metal or metalloid to those atoms.", "Electrons between the atoms, as in an electride, count as an atom's unless the density has a maximum there.", "The values leave out spin–orbit coupling."], "values": {"mean_charges_e": {"Mg": 1.59, "Ta": 1.41, "Rh": -1.54}, "charges_of_unlike_sites_e": {"Rh1": -1.85, "Rh2": -1.31, "Rh3": -1.51}, "mean_basin_volumes_Å3": {"Mg": 5.2, "Ta": 13.1, "Rh": 23.1}}, "structure": {"cell": {"a": 3.172, "b": 4.398, "c": 8.669}, "sites": [["Mg", "1a", 0, 0, 0], ["Mg", "2r", 0, 0.5, 0.2425], ["Ta", "1c", 0, 0, 0.5], ["Rh", "1f", 0.5, 0.5, 0], ["Rh", "1h", 0.5, 0.5, 0.5], ["Rh", "2s", 0.5, 0, 0.2646]], "relaxed_in": "r²SCAN", "starting_structure": "a calculated one from the Alexandria database"}, "ground_state": {"method": "r²SCAN", "program": "our DFT code", "energy_above_hull_meV_per_atom": 30, "magnetic_order": "none"}, "notes_on_the_results": {"notes": ["The remaining notes are on the crystal's structure and ground state.", "The crystal lies 30 meV per atom above another structure of this formula, one built by analogy with a form of ThMg₃Rh₄, in space group R-3m."]}, "run_times": {"this_property": ["Our DFT code, r²SCAN single point with Bader charges (8 atoms, 704 k-points): 28 s on 4 vCPUs (AMD EPYC)."]}}